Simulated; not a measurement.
{"formula": "Dy3Ga5O12", "space_group": "Ia-3d", "property": "relaxed structure and ground state", "method": {"name": "RPBE", "program": "our DFT code", "in_general": "The crystal is relaxed with density functional theory in our DFT code, a plane-wave PAW code, using RPBE, a GGA functional, with spin. DFT starts from a learned potential's guess (PET-MAD or PET-OMat) where that lies near the starting structure, and from the starting structure too where the guess goes far. A few collinear magnetic orders are tried wherever a moment survives, and the relaxation keeps the starting symmetry unless such an order lowers it. All this is at 0 K, for perfectly ordered crystals, without zero-point energy, spin–orbit coupling, a Hubbard U or long-range dispersion forces.", "caveats": ["Holding 4f in the core can leave false steps in formation energy against La and Lu, which keep it in the valence. We haven't measured them in RPBE. A frozen 4f shell overstates the lanthanides' contraction. In our r²SCAN tests against measured cells, insulators' volumes were typically 2% too large with Pr or Nd and 1 to 2% too small with Dy to Tm, against 0.5% too large with Y, La or Lu.", "Our PAW files hold the 4f electrons of Dy in the core, as those of a trivalent ion, so its 4f moments and levels are left out unless a method treats that shell by name."]}, "notes": ["Dy is calculated as trivalent, with its 4f electrons held in the core, so their moment and levels are left out. Its PAW file is pslibrary's, regenerated by Quantum ESPRESSO 7.5's atomic code with an added f projector that was set by agreement with VASP.", "Holding 4f in the core can leave false steps in formation energy against La and Lu, which keep it in the valence. We haven't measured them in RPBE. A frozen 4f shell overstates the lanthanides' contraction. In our r²SCAN tests against measured cells, insulators' volumes were typically 2% too large with Pr or Nd and 1 to 2% too small with Dy to Tm, against 0.5% too large with Y, La or Lu."], "values": {"volume_Å3_per_atom": 12.29, "density_g_per_cm3": 6.95, "formation_energy_eV_per_atom": -2.359, "band_gap_eV": 3.24, "least_direct_gap_eV": 3.24, "magnetic_order_without_4f_moments": "none"}, "structure": {"cell": {"a": 12.528}, "sites": [["Dy", "24c", 0.125, 0, 0.25], ["Ga", "16a", 0, 0, 0], ["Ga", "24d", 0.375, 0, 0.25], ["O", "96h", 0.0266, 0.055, 0.6507]], "relaxed_in": "RPBE", "starting_structure": "a measured one from the Crystallography Open Database", "before_relaxation": {"space_group": "Ia-3d", "cell": {"a": 12.306}, "sites": [["Dy", "24c", 0.125, 0, 0.25], ["Ga", "16a", 0, 0, 0], ["Ga", "24d", 0.375, 0, 0.25], ["O", "96h", 0.0278, 0.0549, 0.6499]]}}, "measured": ["Measured at 300 K: a = 12.306 Å (Patzke et al., Zeitschrift für Kristallographie - New Crystal Structures 214, 143, 1999; COD 8101510). The relaxed volume is 5.5% larger. In the measured cell, the relaxed fractional coordinates put every atom within 0.02 Å of its measured place."], "notes_on_the_results": {"notes": ["Relaxed Dy₃Ga₅O₁₂: space group Ia-3d, 80 atoms in the primitive cell, 12.29 Å³ per atom, 6.95 g/cm³", "Neighbours: Dy has 8 O (4 at 2.37 and 4 at 2.49 Å). Ga1 has 6 O at 2.04 Å [GaO₆ octahedron, angles 84 to 96°]. Ga2 has 4 O at 1.88 Å [GaO₄ tetrahedron, angles 98 to 115°]. O has 2 Ga at 1.88 and 2.04 Å (127° apart) and 2 Dy at 2.37 and 2.49 Å. The shortest Dy–Ga distance is 3.13 Å, Ga–Ga 3.50 Å and Dy–Dy 3.84 Å.", "Formation energy: −2.359 eV per atom, from hcp Dy (space group P6_3/mmc), α-Ga (space group Cmce) and O₂ molecules.", "Magnetism: no moments survive from a start with parallel spins. Dy's 4f moment is left out, since its 4f electrons are held in the core.", "Band gap (RPBE): 3.24 eV, direct, at Γ."]}, "run_times": {"this_calculation": ["The learned potential PET-OMat, first guess at the structure, which DFT may not use (80 atoms): 10 s on 4 vCPUs (AMD EPYC).", "Our DFT code, RPBE single point, 2 runs (80 atoms): 17 s (4×4×4 k-mesh) and 71 s (3×3×3 k-mesh, spin-polarised) on 16 vCPUs.", "Our DFT code, RPBE relaxation (80 atoms, 3×3×3 k-mesh, 6 steps): 70 s on 16 vCPUs (AMD EPYC).", "Our DFT code, RPBE single point with band energies, 3 runs (80 atoms, 3×3×3 k-mesh): from 17 s (bands at 2 k-points) to 31 s (bands at 8 k-points) on 16 vCPUs (AMD EPYC), summing to 72 s.", "Together these used 62 vCPU-minutes."]}}